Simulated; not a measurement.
{"formula": "PrZn3", "space_group": "Pnma", "property": "relaxed structure and formation energy", "method": {"name": "r²SCAN", "program": "our DFT code", "known_error": "On compounds of trivalent lanthanides with 4f in the core in our tests, it missed measured volumes by 1.5% and five formation enthalpies by 0.1 eV per atom on average. Its competing phases and elements may have used one too. Put on one zero, their energies agreed within 0.13 meV per atom in nine of ten, but about one magnetic run in fifty ended in another state."}, "notes": ["The hull is built from a list of measured and predicted phases of these elements, in the same method. Most of those were relaxed by a learned potential and then loosely by DFT, which in a few left the potential's cell as it was.", "The states at the Fermi level are averaged over about 0.1 eV.", "A label such as Zn1 counts that element's sites, in the structure's order.", "The formation energy is relative to double hcp Pr and hcp Zn.", "Pr is calculated as trivalent, with its 4f electrons held in the core, so their moment and levels are left out. Its PAW file is pslibrary's, regenerated with an added f projector that was set by agreement with VASP.", "Holding 4f in the core leaves false steps in formation energy from one lanthanide to the next. The energy above the hull mostly cancels these steps. A frozen 4f shell overstates the lanthanides' contraction. In our r²SCAN tests against measured cells, insulators' volumes were typically 2% too large with Pr or Nd and 1 to 2% too small with Dy to Tm, against 0.5% too large with Y, La or Lu."], "structure": {"cell": {"a": 6.709, "b": 4.534, "c": 10.319}, "sites": [["Pr", "4c", 0.2216, 0.25, 0.1508], ["Zn", "4c", 0.0918, 0.25, 0.8517], ["Zn", "4c", 0.2663, 0.25, 0.4501], ["Zn", "4c", 0.4645, 0.25, 0.8875]], "relaxed_in": "r²SCAN", "before_relaxation": {"source": "a calculated one from the Materials Project", "space_group": "Pnma", "cell": {"a": 6.742, "b": 4.528, "c": 10.27}, "sites": [["Pr", "4c", 0.2194, 0.25, 0.1545], ["Zn", "4c", 0.0915, 0.25, 0.8525], ["Zn", "4c", 0.2731, 0.25, 0.4528], ["Zn", "4c", 0.4653, 0.25, 0.891]]}}, "values": {"formation_energy_eV_per_atom": -0.365, "energy_above_hull_meV_per_atom": 15, "band_gap_eV": 0.0, "states_at_fermi_level_per_eV_per_atom": 0.62, "unenhanced_sommerfeld_coefficient_mJ_per_K2_per_mol_of_atoms": 1.46, "density_g_per_cm3": 7.13, "volume_Å3_per_atom": 19.62, "magnetic_order_without_4f_moments": "none", "dimensions_of_bonding": 3, "is_polar": false, "nearest_neighbours_Å": {"Zn–Zn": 2.53, "Pr–Zn": 3.07}, "neighbours": {"Pr": "15 Zn at 3.07 to 3.80 Å and 2 Pr at 3.93 Å", "Zn1": "5 Zn (4 at 2.53 to 2.66 and 1 at 2.99 Å) and 5 Pr (2 at 3.09, 1 at 3.21 and 2 at 3.32 Å)", "Zn2": "6 Zn at 2.63 to 2.99 Å and 4 Pr (2 at 3.07, 1 at 3.10 and 1 at 3.23 Å)", "Zn3": "5 Zn at 2.53 to 2.82 Å and 5 Pr (2 at 3.12, 1 at 3.17 and 2 at 3.56 Å) [2 more Zn at 3.28 Å]"}, "lowest_mixture_of_other_formulas": [{"formula": "PrZn4", "space_group": "Cmcm", "share_of_atoms": 0.625, "formation_energy_eV_per_atom": -0.371, "structure_is_by_analogy": true}, {"formula": "PrZn2", "space_group": "Imma", "share_of_atoms": 0.375, "formation_energy_eV_per_atom": -0.396, "structure_is_from": "the Materials Project"}], "energy_above_that_mixture_meV_per_atom": 15}, "notes_on_the_results": {"notes": ["DFT reaches this structure both by itself and after a learned potential has taken the relaxation's first steps. No distortion of lower symmetry was looked for, except any that an order of spins or orbitals brings, so the crystal may be unstable against one.", "Another structure of this formula, one built by analogy with a form of CeZn₃, in space group Cmcm, lies 2 meV per atom above the crystal, which counts as a tie, and has nearly the same volume.", "No lower state came from starting with parallel or opposed spins."]}, "run_times": {"relaxation_and_ground_state": ["The learned potential PET-OMat, first guess at the structure, which DFT may not use (16 atoms): 7 s on 4 vCPUs (Intel Xeon).", "Our DFT code, r²SCAN single point, 3 runs (16 atoms): from 17 s (96 k-points, light settings) to 36 s (36 k-points, spin-polarised) on 4 vCPUs (AMD EPYC), summing to 88 s.", "Our DFT code, r²SCAN single point, 9 runs: from 13 s to 33 s (both of those: 16 atoms, 96 k-points, spin-polarised, light settings) on 16 vCPUs (AMD EPYC), summing to 3.0 min.", "Our DFT code, r²SCAN relaxation, 2 runs (16 atoms): 7 s (48 k-points, 2 steps) and 20 s (120 k-points, 9 steps) on 16 vCPUs (AMD EPYC).", "Our DFT code, r²SCAN single point with band energies (16 atoms, 144 k-points, bands at 156 k-points): 24 s on 16 vCPUs (AMD EPYC).", "Together these used 67 vCPU-minutes."]}}